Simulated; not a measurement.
{"material": "amorphous In₇₃Zn₂₇ oxide", "family": "amorphous oxide semiconductors", "design": {"base": "In", "second": "Zn", "second_percent": 27, "third": null, "third_percent": 0, "fourth": null, "fourth_percent": 0}, "nominal_atomic_percent": {"In": 30.87, "O": 57.72, "Zn": 11.42}, "method": "One cell of this glass, which learned potentials quenched from the melt and DFT then relaxed. One cell's values scatter about the glass's. Springs kept the hot anions from pairing. So fast a quench leaves more disorder than a real glass has, and the composition may really crystallise or unmix. VASP then calculated the cells in r²SCAN+rVV10 at one k-point, without spin. A learned potential proposes how the ions follow a strain or a field, and directions in which it slides are pinned. That can leave one cell's modulus a fifth too high. The moduli are Voigt's averages, an upper bound. Neighbours are counted within 1.32 times the cation's usual distance to its three nearest anions, and their means are over the cations. The mean bond length averages each kind of bond's median. The formation energy is from the elements' crystals and molecules, with no correction. The electrons' responses are plain r²SCAN's. The spectrum is of independent electrons on a finer mesh, with the empty bands raised by HSE06's shift. Tauc's line is fitted where α is 30,000 to 200,000 per cm, and no gap is given where it ends well below the cells' lowest transitions. The index is at 633 nm, from ε∞ in a finite field, with that spectrum's dispersion.", "check_against_measurements": {"summary": "Against measurements on dense films and bulk glasses of oxides and oxynitrides, this method's mean error, and its root-mean-square error in a change, were: density 1% low and 5% (45 cases); Young's modulus 18% low and 21% (29 cases); index 1% high and 3% (34 cases); dielectric constant κ 3% low and 37% (76 cases); Tauc gap 13% low and 23% (31 cases, and 1 with no value). Over amorphous materials of all sorts, they were 1% high and 2% for 50 bond lengths, and 1% high and 13% for 53 coordination numbers. No formation energy or thermal conductivity was compared.", "properties": {"density": {"bar": "met", "least_change_taken_as_resolved": "12%"}, "Young's modulus": {"bar": "missed, with an error in a change of 21% (23% among films), against a bar of 11% and 64% for predicting no change", "least_change_taken_as_resolved": "26%"}, "refractive index": {"bar": "missed, with an error in a change of 4.1% among films, against a bar of 3.5% and 19% for predicting no change", "least_change_taken_as_resolved": "7%"}, "dielectric constant κ": {"bar": "missed, with an error in a change of 37% (45% among films), against a bar of 15% and 90% for predicting no change", "least_change_taken_as_resolved": "57%"}, "mean bond length": {"bar": "missed, with an error in a change of 2.7% among films, against a bar of 2% and 22% for predicting no change", "least_change_taken_as_resolved": "4%"}, "mean coordination number": {"bar": "missed, with an error in a change of 13% (15% among films), against a bar of 10% and 69% for predicting no change", "least_change_taken_as_resolved": "17%"}}}, "atoms_in_the_cell": {"In": 30, "O": 56, "Zn": 11}, "density_g_per_cm3": 6.692, "youngs_modulus_gpa": 98.507, "mean_coordination": 5.268, "mean_bond_length_angstrom": 2.128, "formation_energy_ev_per_atom": -1.702, "static_dielectric_constant": 15.587, "bulk_modulus_gpa": 101.749, "shear_modulus_gpa": 36.794, "hse06_gap_between_levels_at_gamma_ev": 1.979, "failures": [], "structure_from_the_learned_potential": {"cubic_cell_side_angstrom": 10.834, "positions_angstrom": {"In": [[2.454, 7.638, 8.273], [8.517, 2.024, 2.418], [8.206, 7.254, 0.619], [4.895, 8.062, 5.678], [10.486, 9.951, 3.357], [9.509, 4.48, 4.31], [9.826, 4.31, 0.528], [4.027, 2.997, 5.499], [2.798, 4.232, 0.319], [9.046, 0.085, 6.174], [5.906, 0.79, 0.688], [3.488, 1.392, 9.046], [6.366, 5.021, 2.311], [9.757, 4.588, 7.468], [0.846, 10.395, 8.906], [6.767, 5.446, 7.084], [4.665, 6.919, 10.418], [6.639, 9.649, 9.043], [0.407, 6.721, 2.749], [6.097, 4.026, 10.24], [9.886, 7.795, 8.268], [1.13, 9.073, 5.859], [3.236, 0.291, 3.669], [9.111, 10.193, 0.536], [8.652, 1.679, 9.268], [7.92, 7.722, 4.308], [5.657, 8.688, 2.196], [1.046, 1.327, 1.046], [2.949, 9.452, 0.816], [0.924, 2.153, 6.183]], "O": [[9.007, 9.375, 4.783], [2.732, 5.865, 9.517], [7.571, 0.216, 10.354], [0.934, 8.415, 3.877], [3.339, 9.656, 5.149], [9.979, 2.446, 7.78], [0.759, 7.146, 6.88], [4.767, 5.227, 0.762], [5.795, 3.602, 6.352], [4.38, 1.392, 7.056], [3.98, 3.309, 9.641], [5.143, 0.347, 9.641], [3.473, 6.83, 6.578], [2.29, 9.669, 7.569], [4.954, 1.539, 4.045], [4.51, 10.491, 1.861], [9.532, 6.454, 3.924], [7.598, 5.202, 0.487], [10.109, 0.69, 2.07], [8.282, 4.337, 6.007], [5.492, 5.618, 8.776], [8.046, 1.338, 4.714], [5.436, 9.115, 7.435], [3.538, 8.524, 9.895], [7.668, 3.728, 3.351], [6.989, 7.047, 2.506], [0.711, 8.174, 9.571], [7.614, 0.459, 7.66], [1.61, 1.571, 8.101], [7.3, 0.267, 2.188], [0.904, 3.153, 0.074], [9.372, 8.712, 1.89], [6.234, 8.304, 0.13], [5.875, 2.793, 1.181], [2.695, 2.727, 1.902], [8.744, 2.607, 0.382], [10.297, 9.672, 7.409], [8.576, 6.277, 7.866], [10.363, 0.532, 10.149], [7.156, 3.101, 8.745], [6.102, 9.177, 4.199], [10.711, 4.878, 9.317], [2.715, 4.053, 6.741], [2.257, 0.26, 10.445], [1.845, 5.86, 1.309], [2.293, 2.152, 4.555], [0.229, 0.305, 5.287], [3.82, 7.744, 1.929], [10.44, 3.564, 2.67], [1.796, 5.478, 3.915], [0.185, 4.108, 5.782], [1.755, 10.538, 2.286], [8.572, 8.595, 9.766], [6.502, 6.751, 5.503], [4.604, 4.601, 3.469], [10.139, 6.32, 0.899]], "Zn": [[4.024, 10.357, 6.919], [7.154, 2.973, 5.163], [0.63, 2.976, 9.047], [3.745, 4.794, 8.161], [0.893, 6.398, 10.427], [3.352, 6.011, 2.742], [1.834, 5.662, 5.882], [1.53, 3.603, 3.283], [6.19, 1.887, 7.573], [6.553, 0.236, 4.012], [4.515, 2.833, 2.57]]}}, "structure_relaxed_by_dft": {"cubic_cell_side_angstrom": 10.788, "positions_angstrom": {"In": [[2.484, 7.615, 8.269], [8.23, 1.948, 2.294], [8.185, 7.229, 0.635], [4.849, 7.978, 5.641], [10.413, 9.945, 3.336], [9.472, 4.404, 4.259], [9.808, 4.292, 0.556], [4.017, 3.058, 5.413], [2.796, 4.213, 0.323], [9.026, 0.124, 6.139], [5.787, 0.703, 0.617], [3.46, 1.4, 8.979], [6.342, 5.067, 2.386], [9.72, 4.592, 7.405], [0.862, 10.366, 8.871], [6.73, 5.395, 7.078], [4.668, 6.884, 10.457], [6.634, 9.584, 8.966], [0.4, 6.685, 2.762], [6.125, 3.995, 10.245], [9.877, 7.761, 8.232], [1.145, 9.05, 5.833], [3.174, 0.308, 3.645], [9.081, 10.132, 0.493], [8.611, 1.681, 9.197], [7.887, 7.671, 4.356], [5.691, 8.758, 2.195], [0.979, 1.344, 1.046], [2.856, 9.379, 0.831], [0.953, 2.168, 6.151]], "O": [[8.948, 9.348, 4.774], [2.744, 5.826, 9.509], [7.529, 0.226, 10.301], [0.897, 8.385, 3.874], [3.298, 9.595, 5.101], [9.938, 2.442, 7.708], [0.775, 7.119, 6.882], [4.773, 5.156, 0.831], [5.763, 3.596, 6.337], [4.329, 1.407, 6.984], [4.021, 3.277, 9.639], [5.121, 0.328, 9.493], [3.49, 6.74, 6.606], [2.314, 9.629, 7.544], [4.928, 1.52, 4.035], [4.382, 10.465, 1.846], [9.475, 6.398, 3.921], [7.573, 5.188, 0.543], [9.952, 0.742, 2.062], [8.251, 4.295, 5.965], [5.5, 5.601, 8.802], [7.987, 1.32, 4.644], [5.435, 9.047, 7.366], [3.551, 8.489, 9.887], [7.632, 3.699, 3.315], [6.974, 7.067, 2.516], [0.734, 8.183, 9.569], [7.577, 0.465, 7.601], [1.591, 1.557, 8.061], [7.123, 0.07, 2.169], [0.909, 3.16, 0.058], [9.387, 8.676, 1.865], [6.231, 8.303, 0.13], [5.98, 2.674, 1.213], [2.719, 2.693, 1.876], [8.686, 2.621, 0.338], [10.268, 9.649, 7.375], [8.537, 6.294, 7.755], [10.32, 0.555, 10.099], [7.134, 3.118, 8.687], [6.044, 9.109, 4.242], [10.655, 4.889, 9.256], [2.694, 4.0, 6.745], [2.252, 0.283, 10.419], [1.862, 5.848, 1.326], [2.285, 2.158, 4.511], [0.233, 0.333, 5.242], [3.879, 7.709, 1.912], [10.486, 3.647, 2.607], [1.837, 5.493, 3.936], [0.198, 4.102, 5.731], [1.652, 10.495, 2.279], [8.548, 8.547, 9.707], [6.437, 6.642, 5.451], [4.586, 4.527, 3.526], [10.108, 6.308, 0.897]], "Zn": [[4.037, 10.321, 6.852], [7.11, 2.947, 5.135], [0.628, 2.99, 8.984], [3.761, 4.777, 8.133], [0.9, 6.388, 10.403], [3.363, 6.01, 2.758], [1.821, 5.628, 5.897], [1.576, 3.63, 3.257], [6.134, 1.881, 7.542], [6.474, 0.204, 4.075], [4.549, 2.785, 2.525]]}}, "run_times": ["melt and quench on the learned potential PET-MAD-S 1.6, 6 runs (97 to 99 atoms): 2,099 to 8,971 s each on 16 vCPUs (AMD EPYC, Intel Xeon).", "r²SCAN+rVV10 relaxation in VASP, 6 runs (97 to 99 atoms): 726 to 2,970 s each on 16 vCPUs (AMD EPYC).", "r²SCAN response to a field in VASP, 4 runs (97 atoms): 1,786 to 3,542 s each on 16 vCPUs (AMD EPYC).", "r²SCAN+rVV10 force constants in VASP, 4 runs (97 atoms): 1,324 to 1,796 s each on 16 vCPUs (AMD EPYC, Intel Xeon).", "r²SCAN+rVV10 elastic constants in VASP, 6 runs (97 to 99 atoms): 2,169 to 3,162 s each on 16 vCPUs (AMD EPYC, Intel Xeon).", "HSE06 levels in VASP, 4 runs (97 atoms): 224 to 611 s each on 16 vCPUs (AMD EPYC, Intel Xeon).", "r²SCAN optical spectrum in VASP, 4 runs (97 atoms): 1,102 to 2,479 s each on 16 vCPUs (AMD EPYC, Intel Xeon)."]}